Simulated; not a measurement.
{"formula": "BaCaPtSi3", "space_group": "Fmmm", "property": "electric field gradients and quadrupole couplings", "method": {"name": "r²SCAN", "program": "dft", "known_error": "These runs use's own PAW data, which differ from the ground state's."}, "notes": ["The gradients are for atoms at rest. Vzz is the tensor's principal value of largest size. A coupling is the size of eQVzz/h, for the isotope's tabulated quadrupole moment Q (Stone, IAEA, INDC(NDS)-0833, 2021). A site's number counts its element's sites in the structure's order.", "Spin–orbit coupling is left out, which can move the gradients at and beside Pt. In our tests it moved some heavy elements' by next to nothing, and Bi's in Bi₂Se₃ by over half.", "We haven't compared a gradient at Pt with measurement, so the known error doesn't cover it."], "caution": "Some of these results are doubtful; see the notes after them.", "values": {"sites": {"Ba": {"Vzz_1e21_V_per_m2": -6.47, "asymmetry": 0.92, "isotope": "137Ba", "quadrupole_coupling_size_MHz": 36.9, "highest_NQR_line_MHz": 20.9}, "Ca": {"Vzz_1e21_V_per_m2": -1.41, "asymmetry": 0.34, "isotope": "43Ca", "quadrupole_coupling_size_MHz": 1.39, "highest_NQR_line_MHz": 0.294}, "Pt": {"Vzz_1e21_V_per_m2": 36.6, "asymmetry": 0.11, "Vzz_axis": "along b"}, "Si1": {"Vzz_1e21_V_per_m2": -2.97, "asymmetry": 0.48}, "Si2": {"Vzz_1e21_V_per_m2": -2.36, "asymmetry": 0.99}}}, "structure": {"cell": {"a": 8.302, "b": 9.493, "c": 14.309}, "sites": [["Ba", "8h", 0, 0.2477, 0], ["Ca", "8f", 0.25, 0.25, 0.25], ["Pt", "8i", 0, 0, 0.1692], ["Si", "8i", 0, 0, 0.3313], ["Si", "16n", 0.2498, 0, 0.0878]], "relaxed_in": "r²SCAN", "starting_structure": "a calculated one from the Open Quantum Materials Database"}, "ground_state": {"method": "r²SCAN", "program": "dft", "energy_above_hull_meV_per_atom": 44, "magnetic_order": "none"}, "notes_on_the_results": {"notes": ["By Löwdin's projections in the DFT code, Pt's d orbitals hold 9.06 electrons, and dxy + dx²−y² − (dxz + dyz)/2 − dz² is −0.14, with z along the axis of Vzz. These counts move charge from anions to cations, so they compare only between sites with like neighbours, and to about 0.03 electron. A positive imbalance makes Vzz more positive, but uneven p orbitals, which aren't counted, often outweigh it.", "The gradient at Pt is what is left of large parts that cancel.", "At Ba, Ca, Si1 and Si2, a coarser mesh of k-points may change the gradient by up to a quarter, or by 0.04 × 10²¹ V/m² where it is small.", "Where the asymmetry is near 1, Vzz's sign and axis say little."]}, "run_times": {"this_property": ["r²SCAN single point with electric field gradients (12 atoms, 720 k-points): 75 s on 4 vCPUs (Intel Xeon).", "r²SCAN single point with electric field gradients on a coarser k-mesh as a check (12 atoms, 360 k-points): 84 s on 4 vCPUs (Intel Xeon).", "r²SCAN single point (12 atoms, 360 k-points): 10 s on 16 vCPUs (AMD EPYC).", "Together these used 13 vCPU-minutes."]}}